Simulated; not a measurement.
{"formula": "Sc3IrSi3", "space_group": "C2/m", "property": "band gap", "method": {"name": "HSE06, without phonons or spin–orbit coupling", "program": "dft", "known_error": "In our tests HSE06 closed several narrow gaps, of up to 0.3 eV, and an optical one of 0.75 eV. A zero can also be false where the real crystal has a lower symmetry."}, "caution": "The crystal's structure or ground state is in some doubt; see the notes after the results.", "values": {"band_gap_eV": 0.0, "band_gap_with_spin_orbit_eV": null}, "structure": {"cell": {"a": 10.038, "b": 4.038, "c": 12.824, "beta": 110.59}, "sites": [["Sc", "4i", 0.0187, 0, 0.3735], ["Sc", "4i", 0.1011, 0, 0.9213], ["Sc", "4i", 0.239, 0, 0.2258], ["Ir", "4i", 0.2549, 0, 0.5883], ["Si", "4i", 0.373, 0, 0.4531], ["Si", "4i", 0.3827, 0, 0.9257], ["Si", "4i", 0.4614, 0, 0.7644]], "relaxed_in": "r²SCAN", "starting_structure": "a calculated one from the Alexandria database"}, "ground_state": {"method": "r²SCAN", "program": "dft", "energy_above_hull_meV_per_atom": 37, "band_gap_eV": 0.0, "band_gap_with_spin_orbit_eV": 0.0, "magnetic_order": "none"}, "notes_on_the_results": {"notes": ["HSE06 with spin–orbit coupling wasn't run, since so plain a metal would have no gap with it either.", "The remaining notes are on the crystal's structure and ground state.", "The crystal lies 37 meV per atom above another structure of this formula, one from the Materials Project in space group Pnma."]}, "run_times": {"this_property": ["HSE06 single point with band energies (14 atoms, 98 k-points, bands at 12 k-points): 2.2 min on 16 vCPUs (Intel Xeon)."]}}